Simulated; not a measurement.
{"formula": "LiBr", "space_group": "Fm-3m", "property": "the optical frequencies, with the atoms that move in each", "method": {"name": "lattice dynamics at Γ, starting from the crystal as relaxed in AM05", "program": "VASP 6.6.1", "run_in": "AM05", "as_run": ["VASP calculated the vibrations at Γ from displacements in AM05, for the relaxed crystal."], "in_general": "The harmonic frequencies at the zone centre of the primitive cell are calculated in the ground state's own method and magnetic order, for a metal or an insulator. They leave out the longitudinal shift, anharmonicity and the rest of the zone, so they can't show that a crystal is stable. Against 15 or more crystals' measurements, r²SCAN's and HSE06's highest frequency was typically 2 or 3% off, more if soft. Our DFT code gives the force constants, or VASP the forces on displaced atoms, from which our own scripts take them. The scripts impose the crystal's symmetry and the acoustic sum rule, and find the modes."}, "notes": ["VASP calculated the vibrations at Γ from displacements in AM05, for the relaxed crystal."], "structure": {"cell": {"a": 5.473}, "sites": [["Li", "4a", 0, 0, 0], ["Br", "4b", 0.5, 0.5, 0.5]], "relaxed_in": "AM05", "starting_structure": "a measured one from the Crystallography Open Database"}, "values": {"lowest_optical_vibration_at_Γ_in_cm⁻¹": 157, "highest_vibration_at_Γ_without_the_longitudinal_shift_in_cm⁻¹": 157}, "notes_on_the_results": {"notes": ["Optical vibrations at Γ in cm⁻¹: 157 (×3). Its kinetic energy is 92% Li. In a polar crystal these are the transverse frequencies.", "Each element's frequency in cm⁻¹, if one of its atoms moved in every primitive cell, all in step, with the other atoms held, as a root mean square over sites and directions: Li 151 and Br 44. That leaves out the forces between an atom and its own copies, the nearest 3.9 Å away, so an atom that moved alone could be far faster. The root mean square of all the frequencies at Γ, with the three acoustic ones as zero, is 111 cm⁻¹."]}, "run_times": {"this_calculation": ["VASP, AM05 forces in one displaced cell for Γ phonons, 2 runs (2 atoms, 6×6×6 k-mesh): 9 to 11 s each on 16 vCPUs (AMD EPYC)."]}}